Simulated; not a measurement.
{"formula": "Mg2Hf2Rh3", "space_group": "R-3m", "property": "relaxed structure and formation energy", "method": {"name": "r²SCAN", "program": "dft", "known_error": "On alloys and other crystals with few anions or none in our tests, it missed measured formation enthalpies by 0.05 eV per atom and volumes by 1.5% on average. Its competing phases and elements may have used any of our builds. Put on one zero, their energies agreed within 0.13 meV per atom in nine of ten, but about one magnetic run in fifty ended in another state."}, "notes": ["A learned potential took the relaxation's first steps, and DFT finished it. No distortion of lower symmetry was looked for, except any that an order of spins or orbitals brings, so the crystal may be unstable against one.", "The values with spin–orbit coupling rest on a further run, with no atom moved. All the others leave it out.", "The hull is built from a list of measured and predicted phases of these elements, in the same method. Most of those were relaxed by a learned potential and then loosely by DFT, which in a few left the potential's cell as it was.", "In our tests the cohesive energies of 22 transition metals missed by 0.4 eV per atom on average, and a compound carries its elements' errors in proportion.", "The states at the Fermi level are averaged over about 0.1 eV.", "A label such as Rh1 counts that element's sites, in the structure's order.", "The formation energy is relative to hcp Mg, hcp Hf and fcc Rh.", "Our list of phases has no other structure of this formula, so none was compared."], "structure": {"cell": {"a": 4.528, "c": 21.406}, "sites": [["Mg", "6c", 0, 0, 0.1312], ["Hf", "6c", 0, 0, 0.3819], ["Rh", "3a", 0, 0, 0], ["Rh", "6c", 0, 0, 0.2584]], "relaxed_in": "r²SCAN", "before_relaxation": {"source": "a calculated one from the Alexandria database", "space_group": "R-3m", "cell": {"a": 4.552, "c": 21.533}, "sites": [["Mg", "6c", 0, 0, 0.1312], ["Hf", "6c", 0, 0, 0.3819], ["Rh", "3a", 0, 0, 0], ["Rh", "6c", 0, 0, 0.2582]]}}, "values": {"formation_energy_eV_per_atom": -0.728, "energy_above_hull_meV_per_atom": 60, "cohesive_energy_eV_per_atom": 5.37, "band_gap_eV": 0.0, "states_at_fermi_level_per_eV_per_atom": 0.52, "unenhanced_sommerfeld_coefficient_mJ_per_K2_per_mol_of_atoms": 1.23, "density_g_per_cm3": 9.36, "volume_Å3_per_atom": 18.1, "magnetic_order": "none", "formation_energy_with_spin_orbit_eV_per_atom": -0.729, "band_gap_with_spin_orbit_eV": 0.0, "states_at_fermi_level_with_spin_orbit_per_eV_per_atom": 0.53, "dimensions_of_bonding": 3, "is_polar": false, "nearest_neighbours_Å": {"Hf–Rh": 2.64, "Mg–Rh": 2.72}, "neighbours": {"Mg": "5 Rh (1 at 2.72, 1 at 2.81 and 3 at 2.88 Å), 3 Mg at 3.02 Å and 3 Hf at 3.16 Å", "Hf": "7 Rh (1 at 2.64, 3 at 2.67 and 3 at 2.81 Å), 3 Mg at 3.16 Å and 3 Hf at 3.34 Å", "Rh1": "2 Mg at 2.81 Å, 6 Hf at 2.81 Å and 6 Rh at 3.07 Å", "Rh2": "4 Hf (1 at 2.64 and 3 at 2.67 Å), 4 Mg (1 at 2.72 and 3 at 2.88 Å) and 3 Rh at 3.07 Å"}, "lowest_mixture_of_other_formulas": [{"formula": "MgHfRh2", "space_group": "Fm-3m", "share_of_atoms": 0.571, "formation_energy_eV_per_atom": -0.906, "structure_is_from": "the Materials Project"}, {"formula": "HfRh", "space_group": "Cmcm", "share_of_atoms": 0.286, "formation_energy_eV_per_atom": -0.946, "structure_is_by_analogy": true}, {"formula": "Mg", "share_of_atoms": 0.143}], "energy_above_that_mixture_meV_per_atom": 60}, "notes_on_the_results": {"notes": ["No lower state came from starting with parallel or opposed spins."]}, "run_times": {"relaxation_and_ground_state": ["The learned potential PET-MAD, first guess at the structure, which DFT may not use (7 atoms): 10 s on 4 vCPUs (AMD EPYC).", "r²SCAN single point, 9 runs: from 8 s (7 atoms, 256 k-points, light settings) to 34 s (14 atoms, 128 k-points, spin-polarised, light settings) on 4 vCPUs (AMD EPYC), summing to 2.6 min.", "r²SCAN single point, 2 runs (14 atoms, 128 k-points, spin-polarised, light settings): 15 to 19 s each on 16 vCPUs (AMD EPYC).", "r²SCAN relaxation (7 atoms, 320 k-points, 5 steps): 19 s on 4 vCPUs (AMD EPYC).", "r²SCAN single point with band energies (7 atoms, 392 k-points, bands at 180 k-points): 20 s on 4 vCPUs (AMD EPYC).", "r²SCAN single point with density of states (7 atoms, 196 k-points, 1,568-point k-mesh for the density of states): 19 s on 4 vCPUs (AMD EPYC).", "r²SCAN+SOC single point with density of states (7 atoms, 196 k-points, 1,568-point k-mesh for the density of states): 20 s on 16 vCPUs (AMD EPYC).", "Together these used 29 vCPU-minutes."]}}